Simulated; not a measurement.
{"formula": "Sr2CrMoO6", "space_group": "C2/m", "property": "orbital make-up of the electronic states", "method": {"name": "r²SCAN+U (U = 1 eV on Cr and 2.7 eV on Mo), with Löwdin's projections of the states", "program": "our DFT code", "known_error": "In our tests on eleven compounds of Cr to Ni, VASP's U, which acts on other orbitals than our DFT code's, gave the d states 1 to 9 points more of the valence edge, in one made the lowest empty state another band's, and moved the d states' centre up by up to 0.4 eV and the anion's p down by up to 0.6 in the five where those were compared, while another choice of orbitals often changes a share by 10 to 60% of itself."}, "notes": ["Our DFT code projects the states on free atoms' orbitals, made orthogonal by Löwdin's method, and our own script averages over energy, so counts and shares are approximate.", "A shell's centre is the mean energy of the middle 80% of its filled states, over all its element's atoms, and its marks are the means around their 10% and 90% points. Its count includes its share of the bonds, so a formally empty shell has one too.", "What a shell has below the lowest energy that is counted, as in the 2s bands of N, O and F, is left out, so its count can be short.", "Energies are from the valence-band top, and states are counted down to −12 eV. A shell may have gaps between its marks, so its centre is a mean and needn't be a level. Weight in a distant band can pull a mark far out, and the centre too.", "The U lowers the filled states of the shell that it acts on and raises the empty ones, so these figures depend on its size.", "The shares of the highest filled and the lowest empty state are means over any states that are degenerate with them. Those within 0.3 eV can differ, since a flatter band nearby can outweigh that state.", "The rest of the states lies in shells that aren't named, such as most elements' outer s, or in no orbital, as between the atoms. Most metals' empty p shells aren't projected on, so their neighbours' counts and shares take in part of that weight.", "The empty d shell of Sr is projected on for the shares, and not for the counts.", "The d shell of Sr is wide enough to take in part of the neighbours' states, so its weight in the filled states can be too high.", "The remaining notes are on the crystal's structure and ground state.", "The gap in r²SCAN+U may be too narrow, but a U on Mo or W can also open a gap in a crystal that is really a metal.", "r²SCAN+U can choose the wrong magnetic order, or give one to a crystal that really has none.", "With a U, an order of the d orbitals can distort a crystal far more than it really does."], "caution": "The crystal's structure or ground state is in some doubt; see the notes after the results.", "values": {"filled_shells": {"Cr 3d": {"electrons_per_atom": 4.1, "centre_eV": -3.59, "lower_mark_eV": -6.3, "upper_mark_eV": -1.4}, "Mo 4d": {"electrons_per_atom": 3.6, "centre_eV": -5.55, "lower_mark_eV": -7.1, "upper_mark_eV": -1.2}, "O 2p": {"electrons_per_atom": 5.1, "centre_eV": -4.33, "lower_mark_eV": -6.6, "upper_mark_eV": -2.3}}, "shares_within_0.3_eV_of_the_valence_band_top_percent": {"O 2p": 51, "Mo 4d": 44, "Sr 4d": 2, "Cr 3d": 1, "the rest": 2}, "shares_within_0.3_eV_of_the_conduction_band_bottom_percent": {"Mo 4d": 59, "O 2p": 25, "Cr 3d": 8, "Sr 4d": 4, "the rest": 4}, "shares_of_the_highest_filled_state_percent": {"O 2p": 52, "Mo 4d": 43, "Sr 4d": 2, "Cr 3d": 1, "the rest": 2}, "shares_of_the_lowest_empty_state_percent": {"Mo 4d": 56, "Cr 3d": 19, "O 2p": 16, "Sr 4d": 5, "the rest": 4}}, "structure": {"cell": {"a": 9.513, "b": 5.594, "c": 5.609, "beta": 126.12}, "sites": [["Sr", "4i", 0.2502, 0, 0.7525], ["Cr", "2a", 0, 0, 0], ["Mo", "2d", 0, 0.5, 0.5], ["O", "4i", 0.2542, 0, 0.289], ["O", "8j", 0.0187, 0.2486, 0.7704]], "relaxed_in": "r²SCAN+U (U = 1 eV on Cr and 2.7 eV on Mo)", "starting_structure": "a calculated one from the Open Quantum Materials Database"}, "ground_state": {"method": "r²SCAN+U", "program": "our DFT code", "energy_above_hull_meV_per_atom": 0, "magnetic_order": "antiferromagnetic"}, "notes_on_the_results": {"notes": ["The remaining notes are on the crystal's structure and ground state.", "The crystal's relaxation began in space group Fm-3m with 10 atoms in the primitive cell, and didn't keep that symmetry.", "The electrons with a U may settle in several states, and this is the lowest that a search found in this cell."]}, "run_times": {"this_property": ["Our DFT code, r²SCAN+U single point with density of states, 2 runs (20 atoms, 120 k-points, 800-point k-mesh for the density of states, spin-polarised): 70 s to 1.8 min each on 16 vCPUs (AMD EPYC).", "Of these, the runs added for the analysis of the shells used 19 vCPU-minutes.", "Of these, the runs added for the analysis of the band edges used 29 vCPU-minutes."]}}